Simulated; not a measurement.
{"formula": "La4RhSi3", "space_group": "Pmm2", "property": "relaxed structure and formation energy", "method": {"name": "r²SCAN", "program": "dft", "known_error": "On alloys and other crystals with few anions or none in our tests, it missed measured formation enthalpies by 0.05 eV per atom and volumes by 1.5% on average. Its competing phases and elements may have used any of our builds. Put on one zero, their energies agreed within 0.13 meV per atom in nine of ten, but about one magnetic run in fifty ended in another state."}, "notes": ["A learned potential took the relaxation's first steps, and DFT finished it. No distortion of lower symmetry was looked for, except any that an order of spins or orbitals brings, so the crystal may be unstable against one.", "The hull is built from a list of measured and predicted phases of these elements, in the same method. Most of those were relaxed by a learned potential and then loosely by DFT, which in a few left the potential's cell as it was.", "In our tests the cohesive energies of 22 transition metals missed by 0.4 eV per atom on average, and a compound carries its elements' errors in proportion.", "The states at the Fermi level are averaged over about 0.1 eV.", "A label such as La1 counts that element's sites, in the structure's order.", "The formation energy is relative to double hcp La, fcc Rh and diamond Si.", "Our list of phases has no other structure of this formula, so none was compared.", "r²SCAN can give a metal moments that are too large, or that the real one lacks, and can choose the wrong order."], "caution": "Some of these results are doubtful; see the notes after them.", "structure": {"cell": {"a": 4.077, "b": 4.48, "c": 11.182}, "sites": [["La", "1a", 0, 0, 0], ["La", "1b", 0, 0.5, 0.4904], ["La", "1c", 0.5, 0, 0.7066], ["La", "1d", 0.5, 0.5, 0.216], ["Rh", "1a", 0, 0, 0.2801], ["Si", "1b", 0, 0.5, 0.7868], ["Si", "1c", 0.5, 0, 0.4102], ["Si", "1d", 0.5, 0.5, 0.9173]], "relaxed_in": "r²SCAN", "before_relaxation": {"source": "a calculated one from the Alexandria database", "space_group": "Pmm2", "cell": {"a": 4.072, "b": 4.486, "c": 11.095}, "sites": [["La", "1a", 0, 0, 0], ["La", "1b", 0, 0.5, 0.4916], ["La", "1c", 0.5, 0, 0.7097], ["La", "1d", 0.5, 0.5, 0.2171], ["Rh", "1a", 0, 0, 0.2828], ["Si", "1b", 0, 0.5, 0.7873], ["Si", "1c", 0.5, 0, 0.4155], ["Si", "1d", 0.5, 0.5, 0.9204]]}}, "values": {"formation_energy_eV_per_atom": -0.782, "energy_above_hull_meV_per_atom": 69, "cohesive_energy_eV_per_atom": 5.18, "band_gap_eV": 0.0, "states_at_fermi_level_per_eV_per_atom": 0.75, "unenhanced_sommerfeld_coefficient_mJ_per_K2_per_mol_of_atoms": 1.76, "density_g_per_cm3": 6.04, "volume_Å3_per_atom": 25.53, "magnetic_order": "ferromagnetic", "kind_of_order_is_decided_in_this_method": false, "net_moment_μB_per_formula_unit": 1.08, "dimensions_of_bonding": 3, "is_polar": true, "nearest_neighbours_Å": {"Rh–Si": 2.5, "Si–Si": 2.51, "La–Rh": 3.11, "La–Si": 3.12}, "neighbours": {"La1": "1 Rh at 3.13 Å, 6 Si (4 at 3.17 and 2 at 3.27 Å) and 6 La (2 at 3.86 and 4 at 3.87 Å)", "La2": "5 Si (4 at 3.16 and 1 at 3.31 Å), 2 Rh at 3.25 Å and 6 La (2 at 3.68 and 4 at 3.88 Å)", "La3": "7 Si (4 at 3.16, 2 at 3.25 and 1 at 3.31 Å) and 6 La (2 at 3.86 and 4 at 3.88 Å)", "La4": "4 Rh at 3.11 Å, 3 Si (2 at 3.12 and 1 at 3.34 Å) and 6 La (2 at 3.68 and 4 at 3.87 Å)", "Rh": "2 Si at 2.50 Å (109° apart) and 7 La (4 at 3.11, 1 at 3.13 and 2 at 3.25 Å)", "Si1 and Si3": "2 Si at 2.51 Å (109° apart) and 7 La at 3.16 to 3.34 Å", "Si2": "2 Rh at 2.50 Å (109° apart) and 7 La (2 at 3.12, 4 at 3.16 and 1 at 3.31 Å)"}, "lowest_mixture_of_other_formulas": [{"formula": "La4Si3", "space_group": "I-43d", "share_of_atoms": 0.438, "formation_energy_eV_per_atom": -0.762, "structure_is_by_analogy": true}, {"formula": "La3RhSi2", "space_group": "Pnma", "share_of_atoms": 0.375, "formation_energy_eV_per_atom": -0.852, "structure_is_from": "Alexandria"}, {"formula": "LaRhSi", "space_group": "P2_13", "share_of_atoms": 0.188, "formation_energy_eV_per_atom": -1.054, "structure_is_from": "the Materials Project"}], "energy_above_that_mixture_meV_per_atom": 69}, "notes_on_the_results": {"notes": ["The relaxed crystal is itself among the listed phases, one from Alexandria.", "The magnetic order is undecided, since the lowest states are too close to rank with confidence."]}, "run_times": {"relaxation_and_ground_state": ["The learned potential PET-MAD, first guess at the structure, which DFT may not use (8 atoms): 12 s on 4 vCPUs (AMD EPYC).", "r²SCAN single point, 5 runs (8 atoms): from 13 s (168 k-points, light settings) to 83 s (168 k-points, spin-polarised, light settings) on 4 vCPUs (AMD EPYC), summing to 3.5 min.", "r²SCAN single point, 8 runs (spin-polarised): from 36 s (16 atoms, 84 k-points, light settings) to 83 s (16 atoms, 96 k-points, light settings) on 16 vCPUs (AMD EPYC), summing to 6.7 min.", "r²SCAN relaxation, 2 runs (spin-polarised): 54 s (8 atoms, 192 k-points, 7 steps) and 3.8 min (16 atoms, 252 k-points, 6 steps) on 16 vCPUs (AMD EPYC).", "r²SCAN single point with band energies (8 atoms, 504 k-points, bands at 225 k-points, spin-polarised): 57 s on 16 vCPUs (AMD EPYC).", "Together these used 3.6 vCPU-hours."]}}